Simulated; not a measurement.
{"formula": "CsRb3K2I6", "space_group": "C2/m", "property": "electric field gradients and quadrupole couplings", "method": {"name": "r²SCAN+rVV10", "program": "dft", "known_error": "In our tests on 74 crystals, 83 quadrupole couplings of various elements lay typically 10% from the measured ones, and within 25% four times in five, though small ones can be far off."}, "notes": ["The gradients are for atoms at rest. Vzz is the tensor's principal value of largest size. A coupling is the size of eQVzz/h, for the isotope's tabulated quadrupole moment Q (Stone, IAEA, INDC(NDS)-0833, 2021). A site's number counts its element's sites in the structure's order.", "Spin–orbit coupling is left out, which can move the gradients at and beside I. In our tests it moved some heavy elements' by next to nothing, and Bi's in Bi₂Se₃ by over half.", "The remaining notes are on the crystal's structure and ground state.", "The gap of a halide in r²SCAN+rVV10 is typically 25 to 35% too narrow, by our tests.", "With spin–orbit coupling a gap in r²SCAN+rVV10 is usually too narrow, so it needn't be nearer the real one than the gap without."], "caution": "Some of these results are doubtful; see the notes after them.", "structure": {"cell": {"a": 22.394, "b": 5.139, "c": 10.314, "beta": 103.13}, "sites": [["Cs", "2a", 0, 0, 0], ["Rb", "2c", 0, 0, 0.5], ["Rb", "4i", 0.3362, 0, 0.1686], ["K", "4i", 0.3307, 0, 0.6627], ["I", "4i", 0.1686, 0, 0.5773], ["I", "4i", 0.1715, 0, 0.0949], ["I", "4i", 0.4947, 0, 0.7364]], "relaxed_in": "r²SCAN+rVV10", "starting_structure": "a calculated one from the Alexandria database"}, "values": {"sites": {"Cs": {"Vzz_1e21_V_per_m2": -1.95, "asymmetry": 0.14, "isotope": "133Cs", "quadrupole_coupling_size_MHz": 0.162, "highest_NQR_line_MHz": 0.035}, "Rb1": {"Vzz_1e21_V_per_m2": 1.35, "asymmetry": 0.39, "isotope": "87Rb", "quadrupole_coupling_size_MHz": 4.36, "highest_NQR_line_MHz": 2.24}, "Rb2": {"Vzz_1e21_V_per_m2": -0.61, "asymmetry": 0.86, "isotope": "87Rb", "quadrupole_coupling_size_MHz": 1.97, "highest_NQR_line_MHz": 1.1}, "K": {"Vzz_1e21_V_per_m2": 0.142, "asymmetry": 0.34, "isotope": "39K", "quadrupole_coupling_size_MHz": 0.207, "highest_NQR_line_MHz": 0.106}, "I1": {"Vzz_1e21_V_per_m2": -0.96, "asymmetry": 0.73, "Vzz_axis": "at 25° to its shortest bond (to K)", "isotope": "127I", "quadrupole_coupling_size_MHz": 16.0, "highest_NQR_line_MHz": 4.42}, "I2": {"Vzz_1e21_V_per_m2": -3.05, "asymmetry": 0.08, "Vzz_axis": "along its bonds to Cs and Rb", "isotope": "127I", "quadrupole_coupling_size_MHz": 50.8, "highest_NQR_line_MHz": 15.2}, "I3": {"Vzz_1e21_V_per_m2": 3.64, "asymmetry": 0.05, "Vzz_axis": "along its bonds to K and Rb", "isotope": "127I", "quadrupole_coupling_size_MHz": 60.6, "highest_NQR_line_MHz": 18.2}}}, "ground_state": {"method": "r²SCAN+rVV10", "program": "dft", "energy_above_hull_meV_per_atom": 15, "magnetic_order": "none"}, "notes_on_the_results": {"notes": ["By Löwdin's projections, I1's p orbital along the axis of Vzz holds 1.92 electrons, and the two across it 1.92 each on average; I2's p orbital along the axis of Vzz holds 1.88 electrons, and the two across it 1.90 each on average; I3's p orbital along the axis of Vzz holds 1.89 electrons, and the two across it 1.86 each on average. These counts move charge from anions to cations, so they compare only between sites with like neighbours, and to about 0.03 electron. In our tests an imbalance of under 0.2 electron followed the gradient poorly.", "Where the asymmetry is near 1, Vzz's sign and axis say little."]}, "run_times": {"this_property": ["r²SCAN+rVV10 single point with electric field gradients (12 atoms, 80 k-points): 20 s on 16 vCPUs (Intel Xeon).", "r²SCAN+rVV10 single point (12 atoms, 80 k-points): 23 s on 16 vCPUs (Intel Xeon).", "Together these used 11 vCPU-minutes."]}}